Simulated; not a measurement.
{"formula": "Pd3PtCu2", "space_group": "Cmmm", "property": "relaxed structure and formation energy", "method": {"name": "r²SCAN", "program": "dft", "known_error": "On alloys and other crystals with few anions or none in our tests, it missed measured formation enthalpies by 0.05 eV per atom and volumes by 1.5% on average. Its competing phases and elements may have used any of our builds. Put on one zero, their energies agreed within 0.13 meV per atom in nine of ten, but about one magnetic run in fifty ended in another state."}, "notes": ["A learned potential took the relaxation's first steps, and DFT finished it. No distortion of lower symmetry was looked for, except any that an order of spins or orbitals brings, so the crystal may be unstable against one.", "The values with spin–orbit coupling rest on a further run, with no atom moved. All the others leave it out.", "The hull is built from a list of measured and predicted phases of these elements, in the same method. Most of those were relaxed by a learned potential and then loosely by DFT, which in a few left the potential's cell as it was.", "In our tests the cohesive energies of 22 transition metals missed by 0.4 eV per atom on average, and a compound carries its elements' errors in proportion.", "The states at the Fermi level are averaged over about 0.1 eV.", "A label such as Pd1 counts that element's sites, in the structure's order.", "The formation energy is relative to fcc Pd (ferromagnetic in r²SCAN, unlike the real metal; the moments lower that metal by about 10 meV per Pd atom), fcc Pt and fcc Cu.", "Our list of phases has no other structure of this formula, so none was compared."], "values": {"formation_energy_eV_per_atom": -0.079, "energy_above_hull_meV_per_atom": 30, "cohesive_energy_eV_per_atom": 4.37, "band_gap_eV": 0.0, "states_at_fermi_level_per_eV_per_atom": 1.02, "unenhanced_sommerfeld_coefficient_mJ_per_K2_per_mol_of_atoms": 2.41, "density_g_per_cm3": 12.73, "volume_Å3_per_atom": 13.95, "magnetic_order": "none", "formation_energy_with_spin_orbit_eV_per_atom": -0.08, "band_gap_with_spin_orbit_eV": 0.0, "states_at_fermi_level_with_spin_orbit_per_eV_per_atom": 1.02, "dimensions_of_bonding": 3, "is_polar": false, "nearest_neighbours_Å": {"Pd–Cu": 2.66, "Pd–Pt": 2.69}, "neighbours": {"Pd1": "4 Pt at 2.69 Å, 4 Cu at 2.70 Å and 4 Pd at 2.75 Å [cuboctahedron]", "Pd2": "6 Cu (2 at 2.66 and 4 at 2.69 Å), 4 Pd (2 at 2.67 and 2 at 2.75 Å) and 2 Pt at 2.72 Å [cuboctahedron]", "Pt": "8 Pd (4 at 2.69 and 4 at 2.72 Å) and 4 Cu at 2.73 Å [cuboctahedron]", "Cu": "8 Pd (2 at 2.66, 4 at 2.69 and 2 at 2.70 Å), 2 Cu at 2.71 Å and 2 Pt at 2.73 Å [cuboctahedron]"}, "shortest_distances_of_other_pairs_Å": {"Pt–Pt": 3.77}, "lowest_mixture_of_other_formulas": [{"formula": "Pd2PtCu", "space_group": "Cmmm", "share_of_atoms": 0.667, "formation_energy_eV_per_atom": -0.102, "structure_is_from": "Alexandria"}, {"formula": "PdCu", "space_group": "Pm-3m", "share_of_atoms": 0.333, "formation_energy_eV_per_atom": -0.124, "structure_is_from": "the Materials Project"}], "energy_above_that_mixture_meV_per_atom": 30}, "structure": {"cell": {"a": 3.85, "b": 11.535, "c": 3.769}, "sites": [["Pd", "2a", 0, 0, 0], ["Pd", "4i", 0, 0.33, 0], ["Pt", "2c", 0.5, 0, 0.5], ["Cu", "4j", 0, 0.1675, 0.5]], "relaxed_in": "r²SCAN", "before_relaxation": {"source": "a calculated one from the Alexandria database", "space_group": "Cmmm", "cell": {"a": 3.897, "b": 11.748, "c": 3.789}, "sites": [["Pd", "2a", 0, 0, 0], ["Pd", "4i", 0, 0.3301, 0], ["Pt", "2c", 0.5, 0, 0.5], ["Cu", "4j", 0, 0.1668, 0.5]]}}, "notes_on_the_results": {"notes": ["No lower state came from starting with parallel or opposed spins. The first, coarse run had moments, which died in the relaxation."]}, "run_times": {"relaxation_and_ground_state": ["The learned potential PET-MAD, first guess at the structure, which DFT may not use (6 atoms): 12 s on 4 vCPUs (AMD EPYC).", "r²SCAN single point, 16 runs: from 8 s (6 atoms, 378 k-points, light settings) to 33 s (12 atoms, 200 k-points, spin-polarised, light settings) on 4 vCPUs, summing to 5.0 min.", "r²SCAN single point, 2 runs (12 atoms, spin-polarised, light settings): 11 s (200 k-points) and 18 s (240 k-points) on 16 vCPUs (AMD EPYC).", "r²SCAN relaxation, 2 runs (6 atoms, 480 k-points, spin-polarised, 5 steps): 13 s each on 16 vCPUs (AMD EPYC).", "r²SCAN single point with band energies (6 atoms, 540 k-points, bands at 375 k-points): 22 s on 4 vCPUs (AMD EPYC).", "r²SCAN single point with density of states (6 atoms, 256 k-points, 2,048-point k-mesh for the density of states): 19 s on 4 vCPUs (AMD EPYC).", "r²SCAN+SOC single point with density of states (6 atoms, 256 k-points, 2,048-point k-mesh for the density of states): 20 s on 16 vCPUs (AMD EPYC).", "Together these used 43 vCPU-minutes."]}}